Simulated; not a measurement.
{"title": "A matched pair for the selective deposition of Ru: Ru(EtCp)₂, with pyridine as the inhibitor, on W(110) and on SiOCH", "precursor": "Ru(EtCp)₂ [bis(ethylcyclopentadienyl)ruthenium]", "inhibitor": "pyridine", "co-reactant": "H₂ [hydrogen]", "series": ["Selective deposition: Ru(EtCp)₂ [bis(ethylcyclopentadienyl)ruthenium], after pyridine, on two surfaces. The first is each member in turn, and the second is methylated amorphous SiO₂ (a model of SiOCH), with 2.8 Si–CH₃ and 1.4 OH per nm²", "Selective deposition: Ru(EtCp)₂ [bis(ethylcyclopentadienyl)ruthenium], after each inhibitor, on two surfaces. The first is bare W(110), and the second is methylated amorphous SiO₂ (a model of SiOCH), with 2.8 Si–CH₃ and 1.4 OH per nm²"], "method": "Plane-wave PAW DFT, on periodic slabs. Learned potentials quenched any glass and proposed the poses and paths, and r²SCAN+rVV10 refined the lowest, so it gives the structures, bond lengths and charges. The other functionals' energies are single points on those structures, with hybrids only where the slab has a gap. A lower pose or path may exist, and only a few sorts of first reaction were searched. On a layer those were up to three sorts at what is left of the surface, and one attack on the inhibitor.", "known_errors": "Such calculations failed our test of whether they predict a measured selectivity. A kinetic rule, which we fixed beforehand, turned their energies into a call of growth on one surface, on the other, or with no selectivity. It was right for 22 of 50 published cases (44%), where always saying “no selectivity” is right for 25. Of the 25 selective cases it got 6 and had 3 backwards, and it called 9 of the other 25 selective. Where all the functionals agreed it was right for 19 of 38. On 24 further cases it got 11, as does that same guess. This tests the slabs, the energies and that rule together, and says nothing of any one energy's accuracy. The simpler comparisons of rates that are given here weren't tested themselves, and neither they nor the methods' agreement should be read as a forecast of whether or where a film grows. Each surface is one small, ideal patch, which is taken to stay as it is. A rate is that of the most reactive site that was found, however scarce, so a face with few such sites can seem as reactive as one with many. Steps, grain boundaries, dirt, later reactions, the precursor's decomposition in the gas and the growth of nuclei are left out, so a ratio of first steps' rates isn't a film's selectivity. This method's transition states missed our check against measurements: r²SCAN+rVV10 put 18 of 19, mostly of small molecules on silicon and metals, lower against the gas than experiments do, and was off by 0.38 eV on average (76% of their mean size, or 3.7 decades in a rate at 250 °C), and rev-vdW-DF2 by 0.30 eV (59%). A second check judged r²SCAN+rVV10's mean errors by pass marks that we fixed beforehand. Its measurements are mostly of small molecules, and its desorptions mostly of weakly bound ones, near 200 K. The 55 free-energy barriers to desorption from metals were 22% off, mostly too high, which passes, but is no better than guessing one value for all (rev-vdW-DF2 was 30% off, mostly too low, and misses). Without Au and Ag r²SCAN+rVV10's error is 32%, which would miss. The 31 on bare oxides and graphite were 18% off, which passes (rev-vdW-DF2 was 29% off, and misses). The 20 prefactors of desorption were 1.5 decades off, mostly too high, which only just passes, but is no better than guessing one value for all. The 16 free-energy barriers to a first reaction on metals were 26% off, mostly too low, which misses (rev-vdW-DF2 was 26% off, mostly too low, and misses). The 14 free-energy barriers to a layer's decomposition on metals were 51% off, mostly too high, which misses, and is no better than guessing one value for all (rev-vdW-DF2 was 50% off, and misses). The worst was four times too high, in a perfect layer that left its fragments no free site, and 3 more layers gave no value. The 10 chances that a precursor reacts at a collision were 4.2 decades off, too high in 8, which misses, and is no better than guessing one value for all (rev-vdW-DF2 was 4.0 decades off, too high in 8, and misses). About half of those references are our estimates from the dose that saturates a face, whereas the calculation is for its best site. The 12 chances that H₂ or CH₄ reacts at a collision with a metal were 1.6 decades off, too high in 12, which passes (rev-vdW-DF2 was 1.0 decades off, too high in 10, and passes). The 43 full layers' densities were 27% off, which misses. On metals the outcome was right for 42 of 43 molecules that react on heating, and 18 of 27 that leave whole, which misses. Another 5 of its slowest cases hadn't ended. No rate was checked for a precursor of Mo, Ru or Hf, on a native oxide, or for any precursor on a layer. The SiOCH slab may not be in its lowest form. ", "definitions": "Energies are electronic ones, in eV, with no zero-point term. A binding energy, a top and a reaction energy count from the surface and the molecule apart, and are negative where they lie lower. A reaction's top is its highest saddle, or what stands in for one, and its products may lie higher still. Its barrier is that top above the whole molecule's bound state, as it's given. No barrier was searched between that state and the gas or a path's start, so the desorption barrier is taken as the binding's size. A reaction's values are those of the site where its path was followed, and its product may lie lower at another. A table of the fastest reaction's rates takes each method's own fastest at each temperature. But on a layer each reaction's way in from the gas was followed too, and gives the top where it's the harder step. A layer's loss counts from the intact layer, with any co-reactant apart. It's that of one of the better-held molecules, so a weaker one may go sooner, and the last ones later. A method that has no value for it is given r²SCAN+rVV10's in the fates. Those and the uptakes are a freshly dosed layer's, before any co-reactant. A star marks what is bound to the surface, and ·H a molecule or ligand that has taken up a hydrogen.", "rates": {"about": "Rates are by transition-state theory, from each named method's energies on r²SCAN+rVV10's structures, with a value for each temperature. The spread is the range of the methods' logarithms. rev-vdW-DF2 and optB88-vdW are close kin, so their agreement shows little. Gases are ideal, with their translation, rigid rotation, symmetry number and spin. Calculated vibrations are r²SCAN+rVV10's harmonic ones, of the whole molecule and of the surface's light atoms that it engages. A small imaginary one counts as real, and any under 50 cm⁻¹ is raised to that. Estimated vibrations come from a rule of ours, which turns a gas's rigid motions into soft vibrations and is fitted to calculated ones, so their prefactors are only typical ones. On 919 calculated states, most of them outside that fit, it misses the free energy's thermal part by 12% on average (about 13-fold in a rate at 280 °C), and by far more with bulky ligands, so it's shifted to match a like calculated state where there is one. For a bulky precursor that is bonded or reacting on an insulator's layer, that shift instead comes from fits of ours to how tightly its structure is held, made on about 4,000 calculated states. With each face left out in turn, they miss those states' thermal part by 5% on average (about threefold in a rate at 250 °C). They're less sure in the most crowded states, and at a top that is no saddle. On a conductor's layer the same fits are used, and are less sure, since they were made on insulators. They're corrected there by half of their mean miss on the clean face, for that precursor or else for others. Every site is taken to cover 0.2 nm², to match the calculated one, to ignore its neighbours and to trap each molecule that strikes it while it's empty. Desorption follows from that by detailed balance. “At once” marks a constant over kT/h, about 10¹³ s⁻¹, where this theory fails and no spread is given. A reaction's rate is how fast an unreacted site is converted for good, if that were its only reaction. A product can fall back until its by-product leaves, or until a further step uses it up, which is assumed to take a second. Only the time that a site spends unreacted is counted, so a rate can exceed that step's. A layer's group that leaves as a molecule counts as lost only once it's in the gas. An H atom that splits off an arriving molecule on a metal is assumed not to return. The rate includes the wait for a molecule, so it can't exceed the collisions, and methods that all reach that limit may still differ on the barrier. Tunnelling, other conformers and a weakly bound molecule's free gliding are left out, so the spread isn't the whole error. These are single steps on an ideal face, and not rates of growth.", "celsius": [150, 250, 350], "pressures_Pa": {"precursor": 10, "inhibitor": 100, "co-reactant": 100}}, "surfaces": {"W(110)": {"is": "bare W(110)", "work_function_eV": {"r²SCAN+rVV10": 4.99}}, "SiOCH": {"is": "methylated amorphous SiO₂ (a model of SiOCH), with 2.8 Si–CH₃ and 1.4 OH per nm²", "note": "This is one patch of 1.5 nm² of one glass, whose sites differ from each other and from other patches'. It has strained small rings, and hollows about 5 Å deep. Its methyls are all on top, where a real low-k film also has them inside, and often pores.", "slab's_band_edges_from_the_vacuum_eV": {"r²SCAN+rVV10": {"highest_filled": -7.73, "lowest_empty": -1.43}, "HSE06-D3(BJ)": {"highest_filled": -8.57, "lowest_empty": -1.24}}}}, "precursor_on_the_clean_surfaces": {"W(110)": {"cell": "1.13 nm², 64 atoms before the gas, 3×3 k-points and 510 eV", "doubts": ["Some of these results are doubtful; see the notes after them."], "whole_molecule": {"held_by": "4 bonds between its Ru and the face's W and 10 bonds between its C and the face's W", "shortest_distances_Å": {"its Ru to the face's W": 2.47, "its C to the face's W": 2.15}, "its_most_stretched_bond": "Ru–C, by 53%", "bader_charge_of_the_bound_molecule_e": -2.19, "binding_energy_eV": {"r²SCAN+rVV10": -4.36, "rev-vdW-DF2": -3.82, "optB88-vdW": -3.54, "spread": "0.82 eV (19%)"}, "vibrations": "calculated"}, "fastest_reaction_by_r²SCAN+rVV10_at_250_C": {"equation": "Ru(EtCp)₂ → C₁₄H₁₇Ru* + H*, by C–H scission", "doubts": ["Some of these results are doubtful; see the notes after them."], "sort": "scission of one of its C–H bonds", "lengths_at_its_top_Å": {"C–H, parting": 1.49}, "bader_charge_of_the_gas's_atoms_at_its_end_e": -2.66, "vibrations": "calculated", "log10_prefactor_per_second_at_250_C": 13.3, "notes_on_the_results": {"doubts": ["On its path the molecule comes near its periodic image, so the values include that contact."]}}, "log10_rate_of_the_fastest_reaction_per_site_per_second": {"r²SCAN+rVV10": [4.2, 4.1, 4.1], "rev-vdW-DF2": [4.2, 4.1, 4.1], "optB88-vdW": [4.2, 4.1, 4.1], "spread": [0.0, 0.0, 0.0]}, "other_reactions": [{"equation": "Ru(EtCp)₂ → Ru(EtCp)* + EtCp*", "doubts": ["Some of these results are doubtful; see the notes after them."], "notes_on_the_results": {"doubts": ["At 250 °C its product mostly falls back.", "One of its bonds parts where no saddle was located, so its saddle is that of another stage.", "On its path the molecule comes near its periodic image, so the values include that contact."]}}], "notes_on_the_results": {"doubts": ["The bound molecule comes within 2.7 Å of its periodic image, so its energy includes that contact.", "The bound molecule has a bond far longer than in the gas (Ru–C, by 53%), so it's only loosely called whole. Its binding, and the barriers that count from it, are those of a molecule that has already opened or partly come apart."]}}, "SiOCH": {"cell": "1.45 nm², 109 atoms before the gas, 1×1 k-points and 540 eV", "whole_molecule": {"held_by": "no bond or hydrogen bond, going by distances", "shortest_distances_Å": {"its C to the face's H": 2.1}, "bader_charge_of_the_bound_molecule_e": 0.03, "binding_energy_eV": {"r²SCAN+rVV10": -0.84, "rev-vdW-DF2": -0.77, "optB88-vdW": -1.1, "HSE06-D3(BJ)": -0.97, "ωB97M-V": -0.9, "spread": "0.33 eV (39%)"}, "vibrations": "calculated", "desorption": {"log10_prefactor_per_second_at_250_C": 17.3, "log10_rate_constant_per_second": {"r²SCAN+rVV10": [8.6, 10.3, 11.4], "rev-vdW-DF2": [9.3, 10.9, 11.9], "optB88-vdW": [5.5, 7.8, 9.3], "HSE06-D3(BJ)": [7.0, 9.0, 10.3], "ωB97M-V": [7.8, 9.6, 10.8], "spread": [3.8, 3.1, 2.6]}}}, "fastest_reaction_by_r²SCAN+rVV10_at_250_C": {"equation": "O–H* + Ru(EtCp)₂ → O–Ru(EtCp)* + EtCpH", "doubts": ["Some of these results are doubtful; see the notes after them."], "sort": "exchange of its EtCp with the face's O–H", "lengths_at_its_top_Å": {"O–H, parting": 1.24, "H–C, forming": 1.35, "Ru–O, forming": 2.17}, "reaction_energy_with_the_by_product_in_the_gas_eV": {"r²SCAN+rVV10": 1.98, "rev-vdW-DF2": 1.89, "optB88-vdW": 1.57, "HSE06-D3(BJ)": 1.96, "ωB97M-V": 2.02, "spread": "0.45 eV (23%)"}, "desorption_barrier_of_the_by_product_eV": {"r²SCAN+rVV10": 1.73, "rev-vdW-DF2": 1.62, "optB88-vdW": 1.71, "HSE06-D3(BJ)": 1.57, "ωB97M-V": 1.57, "spread": "0.16 eV (9%)"}, "vibrations": "calculated", "log10_prefactor_per_second_at_250_C": 12.2, "notes_on_the_results": {"doubts": ["A stretch of its way has no located saddle, and a higher one may lie there."]}}, "log10_rate_of_the_fastest_reaction_per_site_per_second": {"r²SCAN+rVV10": [-18.6, -14.5, -11.5], "rev-vdW-DF2": [-17.8, -13.6, -10.9], "optB88-vdW": [-13.9, -10.6, -8.3], "HSE06-D3(BJ)": [-18.7, -14.3, -11.4], "ωB97M-V": [-19.5, -15.1, -12.5], "spread": [5.6, 4.5, 4.2]}}}, "inhibitor_on_the_clean_surfaces": {"W(110)": {"cell": "1.13 nm², 64 atoms before the gas, 3×3 k-points and 510 eV", "whole_molecule": {"held_by": "1 bond between its N and the face's W and 9 bonds between its C and the face's W", "shortest_distances_Å": {"its N to the face's W": 2.08, "its C to the face's W": 2.19}, "its_most_stretched_bond": "N–C, by 6%", "bader_charge_of_the_bound_molecule_e": -1.25, "binding_energy_eV": {"r²SCAN+rVV10": -3.34, "rev-vdW-DF2": -2.88, "optB88-vdW": -2.62, "spread": "0.72 eV (22%)"}, "vibrations": "calculated", "desorption": {"log10_prefactor_per_second_at_250_C": 18.5, "log10_rate_constant_per_second": {"r²SCAN+rVV10": [-21.6, -13.9, -8.7], "rev-vdW-DF2": [-16.1, -9.5, -5.0], "optB88-vdW": [-12.9, -6.9, -2.9], "spread": [8.7, 7.0, 5.8]}}}, "fastest_reaction_by_r²SCAN+rVV10_at_250_C": {"equation": "pyridine → C₅H₄N* + H*, by C–H scission", "doubts": ["Some of these results are doubtful; see the notes after them."], "sort": "scission of one of its C–H bonds", "lengths_at_its_top_Å": {"C–H, parting": 1.65}, "bader_charge_of_the_gas's_atoms_at_its_end_e": -1.91, "barrier_eV": {"r²SCAN+rVV10": 0.79, "rev-vdW-DF2": 0.72, "optB88-vdW": 0.75, "spread": "0.07 eV (9%)"}, "top_eV": {"r²SCAN+rVV10": -2.56, "rev-vdW-DF2": -2.16, "optB88-vdW": -1.87, "spread": "0.69 eV (27%)"}, "reaction_energy_eV": {"r²SCAN+rVV10": -3.61, "rev-vdW-DF2": -3.11, "optB88-vdW": -2.83, "spread": "0.78 eV (22%)"}, "vibrations": "calculated", "log10_prefactor_per_second_at_250_C": 13.5, "notes_on_the_results": {"doubts": ["By r²SCAN+rVV10 at 250 °C its H could return within a second, so its rate holds only if that H is carried off."]}}, "log10_rate_of_the_fastest_reaction_per_site_per_second": {"r²SCAN+rVV10": [5.2, 5.4, 5.4], "rev-vdW-DF2": [5.4, 5.4, 5.4], "optB88-vdW": [5.3, 5.4, 5.4], "spread": [0.2, 0.0, 0.0]}}, "SiOCH": {"cell": "1.45 nm², 109 atoms before the gas, 1×1 k-points and 540 eV", "whole_molecule": {"held_by": "1 hydrogen bond between its N and the face's H", "shortest_distances_Å": {"its N to the face's H": 1.63}, "bader_charge_of_the_bound_molecule_e": 0.08, "binding_energy_eV": {"r²SCAN+rVV10": -0.84, "rev-vdW-DF2": -0.81, "optB88-vdW": -0.98, "HSE06-D3(BJ)": -0.92, "ωB97M-V": -0.82, "spread": "0.17 eV (20%)"}, "vibrations": "calculated", "desorption": {"log10_prefactor_per_second_at_250_C": 16.6, "log10_rate_constant_per_second": {"r²SCAN+rVV10": [7.7, 9.4, 10.6], "rev-vdW-DF2": [8.1, 9.7, 10.8], "optB88-vdW": [6.1, 8.1, 9.4], "HSE06-D3(BJ)": [6.7, 8.6, 9.9], "ωB97M-V": [8.0, 9.6, 10.7], "spread": [2.0, 1.6, 1.4]}}}, "reactions": "None was found, of the sorts that are searched."}}, "inhibitor_layers": {"W(110)": {"form": "a layer of C₅H₄N from pyridine, held by N–W and C–W bonds (pyridine → C₅H₄N* + ½ H₂)", "molecules_in_the_cell": 7, "molecules_per_nm2": 4.7, "height_Å": 5.1, "bonds_to_the_face": {"N–W": {"for_each_molecule": 1.6, "mean_Å": 2.21}, "C–W": {"for_each_molecule": 2.1, "mean_Å": 2.31}}, "share_of_the_face_hidden_from_above": 0.95, "widest_opening_from_above_Å": 1.1, "widest_opening_with_one_missing_Å": 2.1, "energy_of_adding_the_first_eV": {"r²SCAN+rVV10": -2.52, "rev-vdW-DF2": -2.24, "optB88-vdW": -2.05, "spread": "0.47 eV (19%)"}, "loss_by_H₂": {"equation": "C₅H₄N* + H₂ → pyridine + H*", "doubts": ["Some of these results are doubtful; see the notes after them."], "reaction_energy_with_the_by_product_in_the_gas_eV": {"r²SCAN+rVV10": 0.58, "rev-vdW-DF2": 0.52, "optB88-vdW": 0.58, "spread": "0.06 eV (10%)"}, "vibrations": "calculated", "notes_on_the_results": {"doubts": ["Its path passes through a minimum at -1.35 eV in r²SCAN+rVV10, and its rate includes the wait there, with another state's vibrations standing in for that minimum's.", "Its saddle is very loose, or another motion's.", "The layer is crowded, in that its weakest molecule gains 1.6 eV less than a lone one in r²SCAN+rVV10. Any one molecule's loss can relieve that, so a fast loss may only thin the layer."]}}}, "SiOCH": {"no_layer": "No layer was built, since by r²SCAN+rVV10 the whole molecule leaves within a second even at 100 °C, and no reaction that was found would leave a lasting product within an hour at 1 kPa and up to 400 °C."}}, "precursor_on_a_full_layer": {"W(110)": {"cell": "1.48 nm², with 154 atoms in the slab and its layer, 2×2 k-points and a cutoff of 510 eV", "whole_molecule": {"held_by": "no bond or hydrogen bond, going by distances", "shortest_distances_Å": {"its C to an inhibitor's H": 2.63}, "height_of_its_Ru_above_the_undisturbed_layer's_highest_heavy_atom_Å": 3.1, "bader_charge_of_the_bound_molecule_e": 0.01, "binding_energy_eV": {"r²SCAN+rVV10": -0.77, "rev-vdW-DF2": -0.65, "optB88-vdW": -0.89, "spread": "0.24 eV (31%)"}, "vibrations": "estimated", "desorption": {"log10_prefactor_per_second_at_250_C": 18.2, "log10_rate_constant_per_second": {"r²SCAN+rVV10": [10.4, 11.9, 12.9], "rev-vdW-DF2": [11.8, "at once", "at once"], "optB88-vdW": [8.9, 10.7, 11.9], "spread": [2.9, null, null]}}}, "fastest_reaction_by_r²SCAN+rVV10_at_250_C": {"equation": "Ru(EtCp)₂ → C₁₄H₁₇Ru* + H*, by C–H scission", "doubts": ["Some of these results are doubtful; see the notes after them."], "sort": "scission of one of its C–H bonds", "lengths_at_its_top_Å": {"C–H, parting": 1.6}, "barrier_eV": {"r²SCAN+rVV10": 2.24, "rev-vdW-DF2": 2.27, "optB88-vdW": 2.29, "spread": "0.05 eV (2%)"}, "reaction_energy_eV": {"r²SCAN+rVV10": 0.66, "rev-vdW-DF2": 0.93, "optB88-vdW": 0.78, "spread": "0.27 eV (41%)"}, "vibrations": "estimated", "log10_prefactor_per_second_at_250_C": 12.4, "notes_on_the_results": {"doubts": ["By r²SCAN+rVV10 at 250 °C its H could return within a second, so its rate holds only if that H is carried off.", "The search moved inhibitors by up to 1.9 Å across the face, and the energies include that. No barrier to those moves was calculated, so the layer may block more than this shows."]}}, "log10_rate_of_the_fastest_reaction_per_site_per_second": {"r²SCAN+rVV10": [-17.4, -14.5, -12.4], "rev-vdW-DF2": [-19.2, -15.9, -13.6], "optB88-vdW": [-16.6, -13.8, -11.9], "spread": [2.6, 2.1, 1.7]}}}, "precursor_on_a_layer_with_one_molecule_missing": {"W(110)": {"cell": "1.48 nm², with 144 atoms in the slab and its layer, 2×2 k-points and a cutoff of 510 eV", "doubts": ["Some of these results are doubtful; see the notes after them."], "whole_molecule": {"held_by": "no bond or hydrogen bond, going by distances", "shortest_distances_Å": {"its C to an inhibitor's H": 2.55}, "height_of_its_Ru_above_the_undisturbed_layer's_highest_heavy_atom_Å": 2.8, "bader_charge_of_the_bound_molecule_e": 0.0, "binding_energy_eV": {"r²SCAN+rVV10": -0.92, "rev-vdW-DF2": -0.8, "optB88-vdW": -1.1, "spread": "0.30 eV (33%)"}, "vibrations": "estimated", "desorption": {"log10_prefactor_per_second_at_250_C": 18.2, "log10_rate_constant_per_second": {"r²SCAN+rVV10": [8.6, 10.4, 11.7], "rev-vdW-DF2": [10.0, 11.6, 12.6], "optB88-vdW": [6.5, 8.7, 10.3], "spread": [3.5, 2.9, 2.3]}}}, "fastest_reaction_by_r²SCAN+rVV10_at_250_C": {"equation": "Ru(EtCp)₂ → C₁₄H₁₇Ru* + H*, by C–H scission", "doubts": ["Some of these results are doubtful; see the notes after them."], "sort": "scission of one of its C–H bonds", "lengths_at_its_top_Å": {"C–H, parting": 1.53}, "barrier_eV": {"r²SCAN+rVV10": 1.3, "rev-vdW-DF2": 1.38, "optB88-vdW": 1.57, "spread": "0.27 eV (21%)"}, "top_eV": {"r²SCAN+rVV10": 0.38, "rev-vdW-DF2": 0.57, "optB88-vdW": 0.47, "spread": "0.19 eV (50%)"}, "reaction_energy_eV": {"r²SCAN+rVV10": -0.71, "rev-vdW-DF2": -0.37, "optB88-vdW": -0.47, "spread": "0.34 eV (48%)"}, "vibrations": "estimated", "log10_prefactor_per_second_at_250_C": 12.8, "notes_on_the_results": {"doubts": ["By r²SCAN+rVV10 at 250 °C its H could return within a second, so its rate holds only if that H is carried off.", "The search took the layer to a lower form. Relaxed alone in r²SCAN+rVV10, it lies 0.29 eV lower for the reaction's top and 0.29 eV lower for the products on the surface, and those energies count from it. No barrier to the layer's change was calculated."]}}, "log10_rate_of_the_fastest_reaction_per_site_per_second": {"r²SCAN+rVV10": [-4.0, -3.5, -3.2], "rev-vdW-DF2": [-6.3, -5.4, -4.7], "optB88-vdW": [-5.1, -4.4, -3.9], "spread": [2.3, 1.9, 1.5]}, "notes_on_the_results": {"doubts": ["The search took the layer to a lower form. Relaxed alone in r²SCAN+rVV10, it lies 0.38 eV lower for the bound precursor, and that energy counts from it. No barrier to the layer's change was calculated."]}}}, "comparison": {"about": "These are calculated steps on ideal slabs, and no forecast of whether or where a film grows, even where the methods agree. A rule that we built on such steps called 22 of 50 published cases of selective deposition rightly (44%), where always saying “no selectivity” gets 25. What follows comes from the same states as the rates above. The precursor's uptake is how often an empty site gains it for at least a second. Where the bound molecule stays that long, every collision is assumed to count, less any that a calculated saddle before that state turns back. Otherwise it's the collisions times the chance of its likeliest reaction that leaves its central atom there. It has a range where a product can fall back or carry that atom off, or where the whole molecule, if it ignored its neighbours, would fill most sites but leaves within a second, as the further step that uses that state up takes a second or no time. Where r²SCAN+rVV10 has a by-product leave within that second, its calculated exit is the further step, and gives no range. By our own criterion the inhibitor stays where a lone molecule takes the layer's form within 100 s at 100 Pa, and then can't return to the gas within a second. A form that loses an H to a metal, or an acidic one to a bare metallic nitride's N or a metal's adsorbed O (whose hop to the metal is assumed), stays instead unless it's over 0.2 eV uphill in free energy, with that H adsorbed or gone as H₂ at 0.1 Pa, and always where we lack the H's energy. The layer is then taken to be complete, unless heat removes one of its molecules, or takes one over the top of a scission on a metal (other than a β hydrogen's), within a second, which may only thin it, and the precursor then has no rate. Nor has it where a form that wouldn't last crosses such a top, or loses one of two fragments other than H, sooner than it returns to the gas. Otherwise, where no form stays the surface is taken to be clean, though a few molecules may still break there, and where only another form does, whose layer wasn't calculated, the precursor has no rate. A layer is full by our own cut-off on what a further molecule gains, and a missing molecule's site is as it was before the inhibitor came. Further bonds, cross-links and reactions of a molecule's leftover ligands are left out, and only a few sorts of loss were searched. A form that has given off a by-product is assumed not to return, though on a hydroxylated oxide it might, by taking a neighbouring OH's proton.", "the_inhibitor's_fate": {"W(110)": {"note": "These leave out its decomposition, which has no calculated rate.", "r²SCAN+rVV10": ["stays unless it decomposes", "stays unless it decomposes", "stays unless it decomposes"], "rev-vdW-DF2": ["stays unless it decomposes", "stays unless it decomposes", "stays unless it decomposes"], "optB88-vdW": ["stays unless it decomposes", "stays unless it decomposes", "stays unless it decomposes"]}, "SiOCH": {"r²SCAN+rVV10": ["doesn't stay", "doesn't stay", "doesn't stay"], "rev-vdW-DF2": ["doesn't stay", "doesn't stay", "doesn't stay"], "optB88-vdW": ["doesn't stay", "doesn't stay", "doesn't stay"], "HSE06-D3(BJ)": ["doesn't stay", "doesn't stay", "doesn't stay"], "ωB97M-V": ["doesn't stay", "doesn't stay", "doesn't stay"]}}, "log10_of_the_precursor's_uptake_on_W(110)_over_that_on_SiOCH": {"without the inhibitor": {"r²SCAN+rVV10": ["18.8 to 22.8", 18.6, 15.6], "rev-vdW-DF2": ["19.1 to 22.0", 17.8, 15.0], "optB88-vdW": ["14.4 to 18.1", 14.7, 12.4], "spread": [4.7, 3.9, 3.2]}}, "at_250_C": {"the inhibitor": "By r²SCAN+rVV10, on W(110) the inhibitor stays unless it decomposes, and on SiOCH it doesn't stay. On W(110) H₂ removes a better-held molecule of the layer in very roughly 10^1 s (C₅H₄N* + H₂ → pyridine + H*, +0.6 eV), which may only thin it, as it's crowded. What that leaves can differ from the calculated gap. On W(110) no rate is given for the layer's loss by heat.", "without the inhibitor": "By r²SCAN+rVV10, on W(110) the precursor binds by 4.4 eV and stays, and is assumed to be taken up at every collision, which is an upper limit, as any barrier on its way in is left out. On W(110) its bound state already has a bond far longer than in the gas, and so is partly reacted. On SiOCH the precursor is taken up by reacting (O–H* + Ru(EtCp)₂ → O–Ru(EtCp)* + EtCpH), at under 10^-10 s⁻¹. On SiOCH part of that reaction's way has no calculated top, so the rate may be too high. Its calculated uptake is at least tenfold faster on W(110) by all 3 methods."}}, "run_times": {"about": "Measured hours of all the calculations that this pair draws on, most of which other records share. A card is a GPU.", "programs": ["dft", "dft", "PET-MAD-S 1.6.0", "simple-dftd3 1.7"], "r²SCAN+rVV10": {"core_hours": 960.07, "card_hours": 0.91}, "rev-vdW-DF2": {"core_hours": 175.83}, "optB88-vdW": {"core_hours": 184.64}, "HSE06-D3(BJ)": {"core_hours": 0.14, "card_hours": 0.04}, "ωB97M-V": {"core_hours": 0.31, "card_hours": 0.1}, "searches, and other runs": {"core_hours": 379.85, "card_hours": 0.2}}}